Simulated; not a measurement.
{"formula": "Rb3P11", "space_group": "Pbcn", "property": "Bader charges", "method": {"name": "r²SCAN+rVV10, with Bader's analysis of the density", "program": "our DFT code", "known_error": "In our tests on over 100 crystals, our DFT code's and VASP's mean charges of an element differed by 0.01 e in the median, and by about 0.3 e at most, in perchlorates, where our DFT code's match a calculation with all the electrons."}, "notes": ["Sites are numbered by element in the order of the structure's list, and are given only where an element's atoms differ by 0.05 e or more.", "A Bader charge is not an oxidation state: in a salt it's usually smaller, and in an alloy it also counts how the atoms share the space.", "Our own script averages the atoms' charges, and gives any maximum of the density on a bond between two like atoms of a non-metal or metalloid to those atoms.", "The remaining notes are on the crystal's structure and ground state.", "The gap in r²SCAN+rVV10 is typically 20 to 30% too narrow, by our tests."], "structure": {"cell": {"a": 10.63, "b": 14.638, "c": 10.369}, "sites": [["Rb", "4c", 0, 0.1948, 0.25], ["Rb", "8d", 0.2231, 0.4859, 0.0801], ["P", "4c", 0, 0.962, 0.25], ["P", "8d", 0.0192, 0.3417, 0.5032], ["P", "8d", 0.0759, 0.136, 0.8863], ["P", "8d", 0.0795, 0.3698, 0.8192], ["P", "8d", 0.0979, 0.2131, 0.5663], ["P", "8d", 0.1787, 0.2391, 0.7635]], "relaxed_in": "r²SCAN+rVV10", "starting_structure": "a calculated one from the Materials Project"}, "values": {"mean_charges_e": {"Rb": 0.81, "P": -0.22}, "charges_of_unlike_sites_e": {"P1": -0.43, "P2": -0.37, "P3": -0.15, "P4": -0.18, "P5": -0.16, "P6": -0.15}, "mean_basin_volumes_Å3": {"Rb": 30.0, "P": 28.0}}, "ground_state": {"method": "r²SCAN+rVV10", "program": "our DFT code", "energy_above_hull_meV_per_atom": 0, "magnetic_order": "none"}, "run_times": {"this_property": ["Our DFT code, r²SCAN+rVV10 single point with Bader charges (56 atoms, 24 k-points): 46 s on 16 vCPUs (AMD EPYC)."]}}